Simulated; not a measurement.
{"formula": "CsAgDyCl5", "space_group": "C2/c", "property": "relaxed structure and formation energy", "method": {"name": "r²SCAN+rVV10", "program": "our DFT code"}, "notes": ["A learned potential took the relaxation's first steps, and DFT finished it. No distortion of lower symmetry was looked for, except any that an order of spins or orbitals brings, so the crystal may be unstable against one.", "The hull is built from a list of measured and predicted phases of these elements, in the same method. Most of those were relaxed by a learned potential and then loosely by DFT, which in a few left the potential's cell as it was.", "A label such as Cl1 counts that element's sites, in the structure's order.", "The formation energy is relative to bcc Cs, fcc Ag, hcp Dy (taken without spin, though weak 5d moments would lower that metal by about 20 meV per atom in r²SCAN with 4f frozen) and Cl₂ molecules.", "Our list of phases has no other structure of this formula, so none was compared.", "Dy is calculated as trivalent, with its 4f electrons held in the core, so their moment and levels are left out. Its PAW file is pslibrary's, regenerated with an added f projector that was set by agreement with VASP.", "Holding 4f in the core leaves false steps in formation energy from one lanthanide to the next. The energy above the hull mostly cancels these steps. A frozen 4f shell overstates the lanthanides' contraction. In our r²SCAN tests against measured cells, insulators' volumes were typically 2% too large with Pr or Nd and 1 to 2% too small with Dy to Tm, against 0.5% too large with Y, La or Lu.", "r²SCAN+rVV10 puts Cu's and Ag's filled d levels too high, so such a compound's gap is typically 1 to 2 eV too narrow, and can close."], "values": {"formation_energy_eV_per_atom": -2.108, "energy_above_hull_meV_per_atom": 61, "band_gap_eV": 3.76, "gap_is_direct": true, "least_direct_gap_eV": 3.76, "density_g_per_cm3": 3.88, "volume_Å3_per_atom": 31.05, "magnetic_order_without_4f_moments": "none", "dimensions_of_bonding": 3, "is_polar": false, "nearest_neighbours_Å": {"Ag–Cl": 2.59, "Dy–Cl": 2.62, "Cs–Cl": 3.39}, "neighbours": {"Cs": "9 Cl at 3.39 to 3.87 Å", "Ag": "4 Cl at 2.59 Å [AgCl₄, with angles of 94, 103, 119 and 125°]", "Dy": "6 Cl (2 at 2.62, 2 at 2.63 and 2 at 2.64 Å) [DyCl₆ octahedron, angles 86 to 94°]", "Cl1": "2 Dy at 2.63 Å (142° apart) and 1 Cs at 3.42 Å", "Cl2": "1 Ag at 2.59 Å, 1 Dy at 2.62 Å and 2 Cs at 3.39 and 3.72 Å", "Cl3": "1 Ag at 2.59 Å, 1 Dy at 2.64 Å and 2 Cs at 3.47 and 3.87 Å"}, "shortest_distances_of_other_pairs_Å": {"Cs–Ag": 3.97}, "lowest_mixture_of_other_formulas": [{"formula": "CsDy2Cl7", "space_group": "Pnma", "share_of_atoms": 0.417, "formation_energy_eV_per_atom": -2.7, "structure_is_from": "the Materials Project"}, {"formula": "Cs2AgDyCl6", "space_group": "Fm-3m", "share_of_atoms": 0.417, "formation_energy_eV_per_atom": -2.237, "structure_is_by_analogy": true}, {"formula": "AgCl", "space_group": "Fm-3m", "share_of_atoms": 0.167, "formation_energy_eV_per_atom": -0.673, "structure_is_from": "the Materials Project"}], "energy_above_that_mixture_meV_per_atom": 61}, "structure": {"cell": {"a": 8.486, "b": 12.283, "c": 9.925, "beta": 106.17}, "sites": [["Cs", "4e", 0, 0.3491, 0.25], ["Ag", "4e", 0, 0.6723, 0.25], ["Dy", "4a", 0, 0, 0], ["Cl", "4e", 0, 0.0705, 0.25], ["Cl", "8f", 0.0984, 0.1961, 0.5866], ["Cl", "8f", 0.1932, 0.4352, 0.9557]], "relaxed_in": "r²SCAN+rVV10", "before_relaxation": {"source": "a calculated one from the Alexandria database", "space_group": "C2/c", "cell": {"a": 9.045, "b": 12.704, "c": 10.229, "beta": 110.57}, "sites": [["Cs", "4e", 0, 0.3393, 0.25], ["Ag", "4e", 0, 0.6867, 0.25], ["Dy", "4a", 0, 0, 0], ["Cl", "4e", 0, 0.0605, 0.25], ["Cl", "8f", 0.0928, 0.1935, 0.5861], ["Cl", "8f", 0.2022, 0.4397, 0.9316]]}}, "notes_on_the_results": {"notes": ["Through its 4 Cl, Ag shares corners with 4 Dy. Through its 6 Cl, Dy shares corners with 4 Ag and 2 Dy (Dy–Cl–Dy 142°). That count leaves out Cs.", "No moments survive from a start with parallel spins.", "The band gap is direct, at Γ."], "on_the_method": {"known_error": "On compounds with a large volume per atom in our tests, it missed measured formation enthalpies by 0.06 eV per atom and volumes by 1.7% on average. Its competing phases and elements may have used any of our builds. Put on one zero, their energies agreed within 0.13 meV per atom in nine of ten, but about one magnetic run in fifty ended in another state."}}, "run_times": {"relaxation_and_ground_state": ["The learned potential PET-OMat, first guess at the structure, which DFT may not use (16 atoms): 7 s on 4 vCPUs (Intel Xeon).", "Our DFT code, r²SCAN+rVV10 single point, 2 runs (16 atoms): 13 s (3×3×3 k-mesh, spin-polarised) and 14 s (96 k-points) on 16 vCPUs (Intel Xeon).", "Our DFT code, r²SCAN+rVV10 relaxation, 2 runs (16 atoms): 6 s (18 k-points, 2 steps) and 49 s (3×3×3 k-mesh, 7 steps) on 16 vCPUs (Intel Xeon).", "Our DFT code, r²SCAN+rVV10 single point with band energies (16 atoms, 18 k-points, bands at 55 k-points): 17 s on 16 vCPUs (Intel Xeon).", "Our DFT code, r²SCAN+rVV10 single point with band energies (16 atoms, 18 k-points, bands at 5 k-points): 15 s on 4 vCPUs (Intel Xeon).", "Together these used 28 vCPU-minutes."]}}